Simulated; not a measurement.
{"formula": "Cs2Mo4O13", "space_group": "P-1", "property": "relaxed structure and formation energy", "method": {"name": "r²SCAN", "program": "dft", "known_error": "On oxides and halides in our tests, it missed measured formation enthalpies by 0.07 eV per atom and volumes by 1% on average. Its competing phases and elements may have used any of our builds. Put on one zero, their energies agreed within 0.13 meV per atom in nine of ten, but about one magnetic run in fifty ended in another state."}, "notes": ["A learned potential took the relaxation's first steps, and DFT finished it. No distortion of lower symmetry was looked for, except any that an order of spins or orbitals brings, so the crystal may be unstable against one.", "The hull is built from a list of measured and predicted phases of these elements, in the same method. Most of those were relaxed by a learned potential and then loosely by DFT, which in a few left the potential's cell as it was.", "In our tests the cohesive energies of 22 transition metals missed by 0.4 eV per atom on average, and a compound carries its elements' errors in proportion.", "A label such as Cs1 counts that element's sites, in the structure's order.", "The formation energy is relative to bcc Cs, bcc Mo and O₂ molecules.", "Our list of phases has no other structure of this formula, so none was compared.", "In a wide-gap oxide of Ti, V, Nb, Ta, Mo or W, the gap in r²SCAN is typically 0 to 15% below the measured edge of absorption, by our tests."], "values": {"formation_energy_eV_per_atom": -2.19, "energy_above_hull_meV_per_atom": 3, "cohesive_energy_eV_per_atom": 5.39, "band_gap_eV": 3.53, "gap_is_direct": false, "least_direct_gap_eV": 3.54, "density_g_per_cm3": 4.37, "volume_Å3_per_atom": 17.16, "magnetic_order": "none", "dimensions_of_bonding": 3, "is_polar": false, "nearest_neighbours_Å": {"Mo–O": 1.69, "Cs–O": 3.01}, "neighbours": {"Cs1": "11 O at 3.01 to 3.92 Å [2 more O at 4.29 to 4.41 Å]", "Cs2": "9 O at 3.04 to 3.43 Å [2 more O at 4.00 to 4.09 Å]", "Mo1 and Mo4": "6 O (4 at 1.70 to 2.00 and 2 at 2.30 to 2.35 Å) [MoO₆ octahedron, uneven bonds, angles 71 to 106°]", "Mo2": "6 O (2 at 1.69 to 1.71, 2 at 1.93 to 1.99 and 2 at 2.26 to 2.31 Å, the nearest two 103° apart) [MoO₆ octahedron, uneven bonds, angles 70 to 108°]", "Mo3": "6 O (5 at 1.70 to 2.13 and 1 at 2.50 Å) [MoO₆ octahedron, uneven bonds, angles 74 to 106°]", "O1, O2 and O12": "1 Mo at 1.70 to 1.73 Å and 3 Cs at 3.14 to 3.53 Å", "O3": "1 Mo at 1.69 Å and 2 Cs at 3.06 and 3.83 Å", "O4": "3 Mo (1 at 1.93, 1 at 2.00 and 1 at 2.26 Å, the nearest two 146° apart)", "O5, O8 and O10": "1 Mo at 1.70 to 1.71 Å and 2 Cs at 3.01 to 3.19 Å", "O6": "3 Mo (2 at 1.99 and 1 at 2.32 Å, the nearest two 113° apart)", "O7": "2 Mo at 1.88 and 1.95 Å (122° apart) and 1 Cs at 3.04 Å", "O9": "4 Mo (1 at 1.88 and 3 at 2.34 to 2.50 Å)", "O11": "3 Mo (1 at 1.88, 1 at 2.13 and 1 at 2.31 Å)", "O13": "2 Mo at 1.75 and 2.30 Å (120° apart)"}, "shortest_distances_of_other_pairs_Å": {"Mo–Mo": 3.21, "Cs–Mo": 3.88}, "lowest_mixture_of_other_formulas": [{"formula": "Cs2Mo5O16", "space_group": "C2/c", "share_of_atoms": 0.605, "formation_energy_eV_per_atom": -2.172, "structure_is_from": "the Materials Project"}, {"formula": "Cs2Mo3O10", "space_group": "C2/c", "share_of_atoms": 0.395, "formation_energy_eV_per_atom": -2.223, "structure_is_from": "the Materials Project"}], "energy_above_that_mixture_meV_per_atom": 3}, "structure": {"cell": {"a": 8.457, "b": 8.734, "c": 10.479, "alpha": 106.52, "beta": 103.52, "gamma": 109.4}, "sites": [["Cs", "2i", 0.0767, 0.1257, 0.3046], ["Cs", "2i", 0.3518, 0.8078, 0.5845], ["Mo", "2i", 0.1213, 0.4387, 0.7328], ["Mo", "2i", 0.1486, 0.7125, 0.0511], ["Mo", "2i", 0.4643, 0.2852, 0.965], ["Mo", "2i", 0.4963, 0.5815, 0.2866], ["O", "2i", 0.0035, 0.7818, 0.3725], ["O", "2i", 0.0129, 0.5416, 0.6567], ["O", "2i", 0.0148, 0.7781, 0.9539], ["O", "2i", 0.0183, 0.4318, 0.8859], ["O", "2i", 0.2754, 0.8971, 0.2058], ["O", "2i", 0.2987, 0.7003, 0.9316], ["O", "2i", 0.3115, 0.4921, 0.6647], ["O", "2i", 0.3498, 0.0679, 0.8534], ["O", "2i", 0.3504, 0.3963, 0.872], ["O", "2i", 0.3508, 0.4845, 0.3586], ["O", "2i", 0.3594, 0.6173, 0.138], ["O", "2i", 0.3864, 0.2027, 0.5902], ["O", "2i", 0.392, 0.3068, 0.1094]], "relaxed_in": "r²SCAN", "before_relaxation": {"source": "a calculated one from the Materials Project", "space_group": "P-1", "cell": {"a": 8.434, "b": 8.692, "c": 10.444, "alpha": 106.3, "beta": 103.39, "gamma": 109.63}, "sites": [["Cs", "2i", 0.0772, 0.1275, 0.3068], ["Cs", "2i", 0.352, 0.8094, 0.5869], ["Mo", "2i", 0.1209, 0.4366, 0.7319], ["Mo", "2i", 0.1488, 0.714, 0.0498], ["Mo", "2i", 0.4634, 0.2844, 0.9669], ["Mo", "2i", 0.4959, 0.5837, 0.2874], ["O", "2i", 0.0046, 0.7844, 0.3735], ["O", "2i", 0.0133, 0.5399, 0.6553], ["O", "2i", 0.0137, 0.7778, 0.9518], ["O", "2i", 0.0178, 0.4307, 0.8854], ["O", "2i", 0.2755, 0.9006, 0.2028], ["O", "2i", 0.2995, 0.7017, 0.9298], ["O", "2i", 0.312, 0.4901, 0.6628], ["O", "2i", 0.3479, 0.0663, 0.8567], ["O", "2i", 0.3495, 0.3955, 0.8721], ["O", "2i", 0.3499, 0.4879, 0.3604], ["O", "2i", 0.3593, 0.6191, 0.1376], ["O", "2i", 0.3864, 0.1995, 0.5905], ["O", "2i", 0.3905, 0.3068, 0.1113]]}}, "notes_on_the_results": {"notes": ["Through their 6 O, Mo1 and Mo2 each share edges with 3 Mo, and corners with 2 Mo (Mo–O–Mo 146 to 159°). Through its 6 O, Mo3 shares edges with 5 Mo, and a corner with 1 Mo (Mo–O–Mo 159°). Through its 6 O, Mo4 shares edges with 3 Mo, and a corner with 1 Mo (Mo–O–Mo 151°). That count leaves out Cs.", "The relaxed crystal is itself among the listed phases, one from the Materials Project, and the Materials Project or the COD lists a sample in its space group.", "No moments survive from a start with parallel spins.", "The band gap is indirect, from the zone-boundary point k = (0, 0, 0.5) to a point near k = (0.29, −0.18, 0.29). At their nearest, the two edges' k-points lie 0.25 Å⁻¹ apart. The least direct gap lies at a point near k = (0.28, −0.05, 0.3). Here k is in the reciprocal axes of the conventional cell."]}, "run_times": {"relaxation_and_ground_state": ["The learned potential PET-MAD, first guess at the structure, which DFT may not use (38 atoms): 14 s on 4 vCPUs (AMD EPYC).", "r²SCAN single point, 2 runs (38 atoms): 19 s (18 k-points, spin-polarised) and 27 s (72 k-points) on 16 vCPUs (AMD EPYC).", "r²SCAN relaxation (38 atoms, 18 k-points, 7 steps): 20 s on 16 vCPUs (AMD EPYC).", "r²SCAN single point with band energies, 3 runs (38 atoms, 18 k-points): from 14 s (bands at 15 k-points) to 32 s (bands at 98 k-points) on 16 vCPUs (AMD EPYC), summing to 65 s.", "Together these used 36 vCPU-minutes."]}}